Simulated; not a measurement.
{"material": "amorphous SiO₂/largely crystalline HfO₂ with an oxide layer of Y, at 10.9×10¹⁴ cations/cm²", "family": "thinner and thicker dipole layers between amorphous silica and largely crystalline hafnia", "design": {"dopant": "Y", "codopant": null, "share": 50, "cations": 12}, "added_cations_1e14_per_cm2": {"Y": 10.88}, "method": "Learned potentials made this structure. NEP89 quenched the two films, and PET-MAD relaxed them, and then, with every mass set to 25 u, melted the middle of the stack at 5000 K, held it at 3200 K for 4.5 ps, cooled it to 1400 K in 9 ps and then to 100 K, and relaxed it. r²SCAN at 500 eV (PAW, Γ point, dipole correction) then relaxed it for up to 12 steps, towards 0.12 eV/Å. Atoms tagged 0 stayed where the potentials put them, and those tagged 2 moved as one body. The undoped stacks' and crystalline oxides' values were calculated beforehand in the DFT code, with the same PAW files. A threshold shift is the vacuum step of a blank, which is the same stack with a layer of HfO₂, less this stack's. The blank's layer has as many cations as this one. What HSE06 adds to the blank is taken from a blank with eight. No cell was tested for whether bonds still join the silica to the hafnia.", "check_against_measurements": "At this dose the method failed its check. With La, Al and Y, mean shifts from the blank were 0.37 V off, where predicting no shift gives 0.29, though the three came out in the measured order. From the stack with no layer, which wasn't the check's zero, they were 0.20 V off. The measured values were interpolated or scaled from other doses, and the other elements and quantities are unchecked at this one. Measured with Y alone, in other stacks: −0.14 V for 0.1 nm of its oxide, and −0.22 V for 0.7 nm (Zheng et al., IEEE Transactions on Electron Devices, 2022).", "limits": "There is no silicon channel, gate metal or fixed charge, and the layer was put at the interface by hand. The potentials have no explicit long-range electrostatics. PET-MAD's energies favour large dipoles more than r²SCAN's do, so it probably exaggerates differences between layers. The slab's free faces can set its gap. The melt's height is fixed by an assumed volume for each oxide, which the added thickness mostly repeats.", "note": "This is one small glass. Its step scatters from glass to glass by 0.6 to 1.2 V, depending on the layer, so only the mean of many is a prediction. A state's shares are as the DFT code divides it among the atoms, and another division would give other shares.", "zero_of_the_shifts": "The blank only adds HfO₂ to HfO₂, which should shift nothing, yet its vacuum step lies 0.41 ± 0.05 V from that of the stack with no layer, for an unknown cause. So the zero of these shifts is unsure by about that much, and those from the blank were mostly more negative than the measured ones.", "threshold_shift_of_all_cells_V": {"mean": -0.667, "standard_error": 0.079, "cells": 128, "mean_from_the_stack_with_no_layer": -0.257}, "r2SCAN": {"vacuum_step_hafnia_less_silica_eV": 0.258, "slab_gap_eV": 3.94, "highest_filled_state_shares": {"O": 0.95, "Si": 0.0, "Hf": 0.04, "Y": 0.0}, "lowest_empty_state_shares": {"O": 0.65, "Si": 0.17, "Hf": 0.05, "Y": 0.13}, "threshold_shift_V": -1.287, "largest_force_left_eV_per_angstrom": 0.1, "dopants": {"Y": {"effective_coordination_number": 5.05, "oxygen_bond_angstrom": 2.236, "share_of_its_oxygens_on_Si": 0.36, "share_of_its_oxygens_on_Hf": 0.64}}, "Si_O_Si_bridges": 41, "oxygens_on_one_Si": 14, "O_O_bonds": 0}, "structure_from_the_learned_potentials": {"cell_angstrom": [10.5, 10.5, 31.0], "elements": "O Si O Si O O Si Si O Si O Si O O O O Si O O O O Si Si O O O Si O O O O O Si O O O O Si O O O O Si O O Si Si Si O O O Si O O Si O O O O O O Si Si O O O O O Si Si Si Si O Hf O O Hf O O O Hf Hf O O O Hf O Hf O Hf O O Hf O O O O Hf O O O O O Hf Hf O O Hf Hf O O Hf Hf O Hf O O Hf O O O O O O O O Hf O Hf O Hf O O O O O O Hf O O O Hf Hf Hf Y O Y O Y O O Y O Y Y O O O O O O O Y O Y O O Y O Y O O Y Y", "tags": "001110000111110001010111100110010101011101101011111100110110000000000011112222222112121111212222121111112121222222222121111222211122121211112111111111111111111111111111111111", "positions_angstrom": [[10.264, 2.8, 5.614], [2.263, 7.018, 7.158], [9.281, 7.024, 16.458], [6.759, 0.66, 12.544], [3.492, 6.928, 11.25], [3.798, 2.827, 8.403], [10.419, 5.594, 7.654], [8.931, 3.667, 6.123], [3.517, 6.931, 6.155], [2.275, 8.512, 14.23], [4.148, 0.768, 10.413], [3.213, 3.286, 9.834], [8.034, 4.532, 12.147], [4.846, 8.95, 10.724], [2.628, 7.058, 8.739], [5.298, 7.05, 7.979], [6.586, 6.3, 8.571], [8.418, 9.55, 16.053], [7.691, 7.498, 8.636], [8.791, 6.654, 10.879], [1.378, 5.684, 6.975], [8.09, 8.1, 16.644], [3.454, 8.553, 11.472], [9.516, 2.507, 10.199], [0.448, 0.591, 11.062], [4.754, 1.205, 6.462], [3.985, 2.627, 6.799], [6.745, 0.342, 10.89], [7.493, 8.251, 18.175], [5.816, 10.239, 8.432], [1.142, 0.468, 6.244], [3.568, 8.802, 13.11], [9.658, 3.0, 8.684], [2.698, 1.466, 12.686], [2.437, 2.69, 6.25], [1.268, 9.716, 14.378], [10.167, 6.987, 8.43], [7.462, 5.892, 11.424], [1.769, 2.733, 10.253], [6.93, 9.794, 13.343], [7.506, 3.908, 5.336], [2.012, 9.031, 10.917], [5.45, 10.331, 10.048], [3.308, 9.922, 7.554], [0.321, 3.074, 12.433], [5.055, 7.336, 6.392], [0.702, 9.746, 10.209], [9.116, 7.543, 9.529], [6.496, 5.642, 10.091], [7.713, 1.952, 12.943], [9.815, 8.86, 10.177], [0.416, 2.223, 11.055], [1.452, 8.335, 6.65], [1.031, 9.946, 8.651], [2.471, 6.248, 10.119], [4.212, 3.081, 11.161], [5.306, 8.948, 6.168], [3.299, 4.891, 9.838], [1.085, 6.044, 10.828], [5.923, 6.235, 5.526], [10.247, 4.506, 8.836], [1.723, 9.815, 7.229], [6.281, 4.722, 6.098], [6.855, 5.044, 7.587], [4.933, 3.802, 6.17], [8.547, 2.899, 7.506], [9.44, 5.187, 6.433], [0.447, 2.175, 8.099], [0.943, 2.064, 6.529], [4.836, 10.209, 7.127], [4.025, 1.57, 11.858], [7.49, 3.531, 13.397], [9.329, 7.938, 19.977], [4.181, 9.203, 20.283], [0.6, 6.342, 25.6], [0.595, 8.783, 25.662], [9.35, 2.395, 25.239], [2.346, 6.391, 23.641], [4.096, 6.34, 25.598], [2.347, 1.143, 23.657], [2.346, 7.637, 25.23], [2.843, 5.692, 15.254], [7.15, 5.202, 17.608], [9.346, 9.116, 23.848], [5.849, 7.915, 19.979], [5.849, 2.395, 25.239], [2.604, 8.203, 19.28], [5.851, 1.386, 21.467], [9.369, 5.143, 20.027], [2.322, 6.604, 21.569], [5.844, 6.395, 23.641], [4.05, 2.435, 21.721], [0.599, 4.978, 24.123], [2.347, 3.861, 23.842], [7.598, 8.784, 25.664], [0.597, 3.54, 25.658], [7.569, 10.441, 22.009], [9.347, 7.639, 25.232], [7.705, 2.437, 21.268], [3.998, 7.763, 21.678], [7.608, 7.746, 21.778], [0.734, 4.917, 15.073], [4.745, 9.116, 18.042], [9.384, 6.591, 21.491], [4.097, 10.23, 24.14], [4.197, 10.442, 21.983], [9.35, 6.391, 23.645], [0.661, 4.153, 20.053], [7.598, 10.231, 24.142], [5.849, 3.866, 23.844], [7.598, 1.098, 25.616], [2.348, 2.393, 25.24], [0.597, 10.23, 24.14], [9.351, 3.861, 23.84], [7.6, 4.978, 24.121], [0.6, 1.096, 25.616], [4.095, 8.782, 25.66], [9.284, 1.201, 21.552], [4.098, 1.096, 25.615], [2.98, 8.153, 15.695], [4.138, 5.26, 22.022], [0.638, 1.858, 15.828], [2.307, 2.759, 19.629], [5.848, 9.12, 23.852], [7.601, 3.54, 25.654], [5.848, 1.147, 23.657], [5.846, 7.638, 25.23], [0.36, 2.492, 21.203], [7.675, 9.069, 20.225], [5.932, 10.486, 19.978], [4.097, 4.977, 24.123], [2.346, 9.116, 23.849], [7.458, 5.228, 21.894], [9.348, 1.142, 23.659], [0.613, 5.205, 21.991], [7.595, 6.343, 25.594], [3.112, 3.753, 15.858], [2.301, 1.391, 21.432], [0.246, 3.878, 18.064], [0.622, 0.053, 21.956], [4.096, 3.538, 25.656], [5.868, 6.819, 18.04], [2.83, 9.25, 17.464], [5.848, 6.59, 21.576], [7.41, 4.13, 19.831], [1.665, 7.073, 13.84], [0.594, 9.271, 19.949], [0.712, 7.726, 21.587], [9.487, 4.903, 16.448], [3.278, 0.717, 17.214], [5.905, 3.852, 13.58], [5.849, 8.046, 14.049], [4.401, 5.92, 16.982], [10.377, 10.338, 15.892], [4.038, 4.012, 20.22], [5.243, 1.199, 12.82], [8.146, 4.025, 14.804], [6.666, 7.481, 15.976], [5.652, 2.576, 19.625], [4.501, 6.189, 14.273], [6.056, 2.379, 16.672], [6.488, 6.648, 12.455], [5.372, 0.942, 17.962], [2.616, 4.644, 13.285], [1.964, 2.539, 17.398], [2.256, 5.396, 19.966], [0.854, 9.691, 17.676], [4.555, 5.102, 12.381], [5.68, 5.497, 19.777], [0.555, 5.411, 12.815], [2.598, 0.096, 19.978], [9.156, 0.074, 19.91], [1.762, 2.71, 14.154], [5.829, 4.261, 15.936]]}, "structure_after_r2SCAN": {"cell_angstrom": [10.5, 10.5, 31.0], "elements": "O Si O Si O O Si Si O Si O Si O O O O Si O O O O Si Si O O O Si O O O O O Si O O O O Si O O O O Si O O Si Si Si O O O Si O O Si O O O O O O Si Si O O O O O Si Si Si Si O Hf O O Hf O O O Hf Hf O O O Hf O Hf O Hf O O Hf O O O O Hf O O O O O Hf Hf O O Hf Hf O O Hf Hf O Hf O O Hf O O O O O O O O Hf O Hf O Hf O O O O O O Hf O O O Hf Hf Hf Y O Y O Y O O Y O Y Y O O O O O O O Y O Y O O Y O Y O O Y Y", "tags": "001110000111110001010111100110010101011101101011111100110110000000000011112222222112121111212222121111112121222222222121111222211122121211112111111111111111111111111111111111", "positions_angstrom": [[10.264, 2.8, 5.614], [2.263, 7.018, 7.158], [9.26, 7.04, 16.121], [6.794, 0.586, 12.464], [3.489, 6.898, 11.196], [3.798, 2.827, 8.403], [10.419, 5.594, 7.654], [8.931, 3.667, 6.123], [3.517, 6.931, 6.155], [2.194, 8.386, 14.042], [4.155, 0.697, 10.356], [3.186, 3.25, 9.828], [8.107, 4.452, 12.006], [4.871, 8.889, 10.684], [2.628, 7.058, 8.739], [5.298, 7.05, 7.979], [6.586, 6.3, 8.571], [8.224, 9.521, 15.834], [7.691, 7.498, 8.636], [8.795, 6.624, 10.846], [1.378, 5.684, 6.975], [8.008, 8.026, 16.361], [3.454, 8.518, 11.403], [9.491, 2.458, 10.168], [0.422, 0.546, 11.051], [4.754, 1.205, 6.462], [3.985, 2.627, 6.799], [6.776, 0.297, 10.815], [7.417, 8.116, 17.881], [5.816, 10.239, 8.432], [1.142, 0.468, 6.244], [3.55, 8.764, 13.03], [9.658, 3.0, 8.684], [2.704, 1.323, 12.582], [2.437, 2.69, 6.25], [1.133, 9.544, 14.097], [10.167, 6.987, 8.43], [7.487, 5.821, 11.366], [1.742, 2.691, 10.221], [6.956, 9.702, 13.218], [7.506, 3.908, 5.336], [2.016, 8.997, 10.858], [5.466, 10.28, 10.028], [3.308, 9.922, 7.554], [0.278, 3.008, 12.377], [5.055, 7.336, 6.392], [0.694, 9.714, 10.199], [9.114, 7.535, 9.525], [6.495, 5.594, 10.052], [7.77, 1.864, 12.821], [9.8, 8.853, 10.166], [0.39, 2.166, 11.016], [1.452, 8.335, 6.65], [1.031, 9.946, 8.651], [2.446, 6.221, 10.103], [4.207, 2.998, 11.111], [5.306, 8.948, 6.168], [3.275, 4.855, 9.851], [1.045, 6.02, 10.763], [5.923, 6.235, 5.526], [10.247, 4.506, 8.836], [1.723, 9.815, 7.229], [6.281, 4.722, 6.098], [6.855, 5.044, 7.587], [4.933, 3.802, 6.17], [8.547, 2.899, 7.506], [9.44, 5.187, 6.433], [0.447, 2.175, 8.099], [0.943, 2.064, 6.529], [4.836, 10.209, 7.127], [4.046, 1.487, 11.8], [7.543, 3.446, 13.238], [9.26, 7.743, 19.587], [4.118, 9.0, 19.925], [0.526, 6.112, 25.168], [0.52, 8.554, 25.23], [9.275, 2.166, 24.807], [2.271, 6.162, 23.209], [4.021, 6.111, 25.166], [2.272, 0.914, 23.225], [2.271, 7.408, 24.798], [2.81, 5.556, 15.102], [7.156, 5.102, 17.266], [9.272, 8.886, 23.416], [5.778, 7.742, 19.648], [5.774, 2.166, 24.807], [2.51, 8.003, 18.962], [5.795, 1.204, 21.043], [9.306, 4.97, 19.58], [2.258, 6.406, 21.14], [5.769, 6.166, 23.209], [4.003, 2.24, 21.292], [0.524, 4.749, 23.691], [2.272, 3.632, 23.41], [7.523, 8.554, 25.231], [0.523, 3.311, 25.226], [7.497, 10.242, 21.593], [9.272, 7.41, 24.8], [7.642, 2.23, 20.824], [3.926, 7.563, 21.309], [7.547, 7.526, 21.401], [0.724, 4.885, 14.942], [4.69, 8.831, 17.662], [9.315, 6.387, 21.077], [4.022, 10.001, 23.707], [4.09, 10.256, 21.554], [9.275, 6.162, 23.212], [0.59, 3.949, 19.697], [7.524, 10.002, 23.71], [5.774, 3.637, 23.412], [7.524, 0.869, 25.184], [2.273, 2.164, 24.808], [0.522, 10.001, 23.708], [9.276, 3.632, 23.408], [7.526, 4.748, 23.689], [0.526, 0.867, 25.184], [4.02, 8.552, 25.228], [9.221, 1.01, 21.144], [4.024, 0.866, 25.183], [2.849, 8.012, 15.51], [4.06, 5.048, 21.583], [0.58, 1.678, 15.531], [2.227, 2.557, 19.306], [5.774, 8.89, 23.42], [7.526, 3.311, 25.222], [5.773, 0.918, 23.225], [5.772, 7.408, 24.798], [0.279, 2.282, 20.823], [7.612, 8.887, 19.886], [5.862, 10.293, 19.571], [4.022, 4.748, 23.691], [2.271, 8.887, 23.417], [7.385, 5.002, 21.457], [9.273, 0.913, 23.226], [0.54, 4.994, 21.564], [7.521, 6.114, 25.162], [3.049, 3.583, 15.68], [2.263, 1.168, 21.01], [0.168, 3.63, 17.729], [0.571, -0.162, 21.508], [4.022, 3.309, 25.224], [5.772, 6.738, 17.73], [2.746, 9.163, 17.219], [5.779, 6.369, 21.181], [7.349, 3.945, 19.412], [1.673, 6.949, 13.58], [0.497, 9.07, 19.585], [0.638, 7.509, 21.194], [9.431, 4.875, 16.295], [3.343, 0.561, 16.84], [5.958, 3.775, 13.369], [5.776, 7.986, 13.862], [4.324, 5.754, 16.718], [10.222, 10.223, 15.569], [3.976, 3.817, 19.783], [5.276, 1.124, 12.747], [8.201, 3.951, 14.623], [6.61, 7.35, 15.712], [5.599, 2.384, 19.191], [4.467, 6.1, 14.101], [6.121, 2.247, 16.317], [6.515, 6.552, 12.395], [5.441, 0.739, 17.53], [2.604, 4.526, 13.13], [1.88, 2.249, 17.146], [2.181, 5.192, 19.532], [0.781, 9.647, 17.333], [4.543, 5.039, 12.247], [5.611, 5.318, 19.367], [0.484, 5.31, 12.736], [2.575, -0.078, 19.484], [9.082, -0.122, 19.507], [1.774, 2.607, 14.004], [5.841, 4.154, 15.679]]}, "run_times": ["melt and quench of 2 cells with the learned potential PET-MAD, 64 runs (174 atoms): 2,222 to 5,512 s each on 4 vCPUs (AMD EPYC, Intel Xeon).", "r²SCAN relaxation, 128 runs (174 atoms): 111 to 937 s each on 16 vCPUs (AMD EPYC, Intel Xeon).", "HSE06 single point, 4 runs (174 atoms): 446 to 554 s each on 16 vCPUs (AMD EPYC)."]}